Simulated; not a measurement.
{"formula": "Y3RhAu2Zn3", "space_group": "P-62m", "property": "Bader charges", "method": {"name": "r²SCAN, with Bader's analysis of the density", "program": "our DFT code", "known_error": "In our tests on over 100 crystals, our DFT code's and VASP's mean charges of an element differed by 0.01 e in the median, and by about 0.3 e at most, in perchlorates, where our DFT code's match a calculation with all the electrons."}, "notes": ["A Bader charge is not an oxidation state: in a salt it's usually smaller, and in an alloy it also counts how the atoms share the space.", "Our own script averages the atoms' charges, and gives any maximum of the density on a bond between two like atoms of a non-metal or metalloid to those atoms.", "Electrons between the atoms, as in an electride, count as an atom's unless the density has a maximum there.", "The values leave out spin–orbit coupling."], "structure": {"cell": {"a": 7.22, "c": 4.009}, "sites": [["Y", "3f", 0.3968, 0, 0], ["Rh", "1a", 0, 0, 0], ["Au", "2d", "1/3", "2/3", 0.5], ["Zn", "3g", 0.7661, 0, 0.5]], "relaxed_in": "r²SCAN", "starting_structure": "a calculated one from the Open Quantum Materials Database"}, "values": {"mean_charges_e": {"Y": 1.72, "Rh": -1.36, "Au": -1.75, "Zn": -0.11}, "mean_basin_volumes_Å3": {"Y": 15.6, "Rh": 23.0, "Au": 29.6, "Zn": 17.4}}, "ground_state": {"method": "r²SCAN", "program": "our DFT code", "energy_above_hull_meV_per_atom": 21, "magnetic_order": "none"}, "run_times": {"this_property": ["Our DFT code, r²SCAN single point with Bader charges (9 atoms, 637 k-points): 32 s on 4 vCPUs (AMD EPYC)."]}}